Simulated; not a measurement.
{"series": "AlN with n Gd on cation sites, in a cell of 48 formula units, as a film at -1% strain", "what_changes": "the number n", "about": "These values are gathered from the members' own records, and the series may have further members that aren't given here. A pair of members is compared in the methods that have both. The methods disagree on it if two put it in opposite orders, each by more than any stated margin, and it's otherwise too close to tell if one is within that margin. Signs are counted likewise. A percentage is null where the mean size is within the margin. Agreement between methods doesn't show that they're right.", "quantities": [{"quantity": "the wurtzite phase's gap, in eV", "methods_and_checks": ["DFT, from structures that the learned potential PET-MAD proposed. Each semilocal functional has its own relaxations, and any other method is a single point on those of r²SCAN+rVV10. A film is a bulk cell, strained from its own composition's stress-free wurtzite phase. The gap counts a defect's level. The nearest checks against measurements follow. The HSE06 gap, against AlScN, AlBN, AlYN and ZnMgO films: 12% off on 13 values (mark 10%); the changes are 39% off; 7 of 8 go the right way. This missed our marks."], "members": [{"member": "n = 0 (Al48N48)", "r²SCAN+rVV10": 5.11, "r²SCAN": 5.12, "PBEsol": 4.32, "LDA": 4.63, "HSE06": 5.85, "G₀W₀@r²SCAN": 6.65}, {"member": "n = 4 (Al44Gd4N48)", "r²SCAN+rVV10": 4.13, "r²SCAN": 4.15, "PBEsol": 3.45, "LDA": 3.66, "HSE06": 4.9}, {"member": "n = 8 (Al40Gd8N48)", "r²SCAN+rVV10": 3.76, "r²SCAN": 3.78, "PBEsol": 3.13, "LDA": 3.28, "HSE06": 4.49}, {"member": "n = 16 (Al32Gd16N48)", "r²SCAN+rVV10": 3.01, "r²SCAN": 3.04, "PBEsol": 2.52, "LDA": 2.6, "HSE06": 3.72}], "agreement": {"margin": 0.03, "all methods": {"on_each_member's_sign": {"agree": 4, "disagree": 0}, "on_each_pair's_order": {"agree": 6, "disagree": 0}}, "r²SCAN against r²SCAN+rVV10": {"on_each_member's_sign": {"agree": 4, "disagree": 0}, "on_each_pair's_order": {"agree": 6, "disagree": 0}, "mean_difference": 0.02, "mean_absolute_difference_as_percent_of_the_mean_size": 0.5, "mean_absolute_difference_in_changes_between_members_as_percent_of_their_mean_size": 0.9}, "PBEsol against r²SCAN+rVV10": {"on_each_member's_sign": {"agree": 4, "disagree": 0}, "on_each_pair's_order": {"agree": 6, "disagree": 0}, "mean_difference": -0.647, "mean_absolute_difference_as_percent_of_the_mean_size": 16.2, "mean_absolute_difference_in_changes_between_members_as_percent_of_their_mean_size": 14.2}, "LDA against r²SCAN+rVV10": {"on_each_member's_sign": {"agree": 4, "disagree": 0}, "on_each_pair's_order": {"agree": 6, "disagree": 0}, "mean_difference": -0.46, "mean_absolute_difference_as_percent_of_the_mean_size": 11.5, "mean_absolute_difference_in_changes_between_members_as_percent_of_their_mean_size": 3.3}, "HSE06 against r²SCAN+rVV10": {"on_each_member's_sign": {"agree": 4, "disagree": 0}, "on_each_pair's_order": {"agree": 6, "disagree": 0}, "mean_difference": 0.738, "mean_absolute_difference_as_percent_of_the_mean_size": 18.4, "mean_absolute_difference_in_changes_between_members_as_percent_of_their_mean_size": 2.8}}}, {"quantity": "the barrier to uniform reversal by the layered hexagonal structure, in meV per formula unit", "methods_and_checks": ["DFT, from structures that the learned potential PET-MAD proposed. Each semilocal functional has its own relaxations, and any other method is a single point on those of r²SCAN+rVV10. A film is a bulk cell, strained from its own composition's stress-free wurtzite phase. A barrier is its top over the starting state, so it leaves out the larger climb from any lower structure on the way. Barriers have no measured values. The nearest checks against measurements follow, for r²SCAN+rVV10. The steepest slope of a uniform reversal's energy against its polarisation, in stress-free cells, against alloy films' coercive fields: 4.0 times as large on 9 values (mark 50%). This missed our marks. In clamped AlScN it's 6 times. Films switch by nuclei and moving walls. That slope's relative changes, against those of coercive fields: the changes are 39% off; 12 of 14 go the right way. This met our marks."], "members": [{"member": "n = 0 (Al48N48)", "r²SCAN+rVV10": 519.0, "r²SCAN": 522.8, "PBEsol": 478.8, "LDA": 490.9, "HSE06": 514.1, "RPA@r²SCAN": 517.4}, {"member": "n = 4 (Al44Gd4N48)", "r²SCAN+rVV10": 500.6, "r²SCAN": 501.8, "PBEsol": 459.1, "LDA": 472.1, "HSE06": 494.9}, {"member": "n = 8 (Al40Gd8N48)", "r²SCAN+rVV10": 493.3, "r²SCAN": 490.4, "PBEsol": 452.6, "LDA": 468.0, "HSE06": 486.8}, {"member": "n = 16 (Al32Gd16N48)", "r²SCAN+rVV10": 424.8, "r²SCAN": 415.5, "PBEsol": 394.2, "LDA": 411.1, "HSE06": 415.9}], "agreement": {"margin": 2.0, "all methods": {"on_each_member's_sign": {"agree": 4, "disagree": 0}, "on_each_pair's_order": {"agree": 6, "disagree": 0}}, "r²SCAN against r²SCAN+rVV10": {"on_each_member's_sign": {"agree": 4, "disagree": 0}, "on_each_pair's_order": {"agree": 6, "disagree": 0}, "mean_difference": -1.8, "mean_absolute_difference_as_percent_of_the_mean_size": 0.9, "mean_absolute_difference_in_changes_between_members_as_percent_of_their_mean_size": 15.0}, "PBEsol against r²SCAN+rVV10": {"on_each_member's_sign": {"agree": 4, "disagree": 0}, "on_each_pair's_order": {"agree": 6, "disagree": 0}, "mean_difference": -38.2, "mean_absolute_difference_as_percent_of_the_mean_size": 7.9, "mean_absolute_difference_in_changes_between_members_as_percent_of_their_mean_size": 11.5}, "LDA against r²SCAN+rVV10": {"on_each_member's_sign": {"agree": 4, "disagree": 0}, "on_each_pair's_order": {"agree": 6, "disagree": 0}, "mean_difference": -23.9, "mean_absolute_difference_as_percent_of_the_mean_size": 4.9, "mean_absolute_difference_in_changes_between_members_as_percent_of_their_mean_size": 16.3}, "HSE06 against r²SCAN+rVV10": {"on_each_member's_sign": {"agree": 4, "disagree": 0}, "on_each_pair's_order": {"agree": 6, "disagree": 0}, "mean_difference": -6.5, "mean_absolute_difference_as_percent_of_the_mean_size": 1.3, "mean_absolute_difference_in_changes_between_members_as_percent_of_their_mean_size": 4.4}}}, {"quantity": "the barrier on the lowest free path found, in meV per formula unit", "methods_and_checks": ["DFT, from structures that the learned potential PET-MAD proposed. Each semilocal functional has its own relaxations, and any other method is a single point on those of r²SCAN+rVV10. A film is a bulk cell, strained from its own composition's stress-free wurtzite phase. A barrier is its top over the starting state, so it leaves out the larger climb from any lower structure on the way. On a free path the rows of atoms needn't reverse in step, so its barrier depends on the cell's size. The main method is r²SCAN+rVV10. The other methods have only the saddle that is highest in the main one. Barriers have no measured values. The nearest checks against measurements follow, for r²SCAN+rVV10. The steepest slope of a uniform reversal's energy against its polarisation, in stress-free cells, against alloy films' coercive fields: 4.0 times as large on 9 values (mark 50%). This missed our marks. In clamped AlScN it's 6 times. Films switch by nuclei and moving walls. That slope's relative changes, against those of coercive fields: the changes are 39% off; 12 of 14 go the right way. This met our marks."], "members": [{"member": "n = 0 (Al48N48)", "r²SCAN+rVV10": 101.4, "r²SCAN": 97.4, "PBEsol": 99.2, "LDA": 103.2, "HSE06": 98.3}, {"member": "n = 4 (Al44Gd4N48)", "r²SCAN+rVV10": 72.0, "r²SCAN": 67.5, "PBEsol": 72.3, "LDA": 75.7, "HSE06": 67.9}, {"member": "n = 8 (Al40Gd8N48)", "r²SCAN+rVV10": 65.3, "r²SCAN": 61.0, "PBEsol": 64.4, "LDA": 67.9, "HSE06": 60.6}, {"member": "n = 16 (Al32Gd16N48)", "r²SCAN+rVV10": 23.7, "r²SCAN": 20.7, "PBEsol": 23.5, "LDA": 25.5, "HSE06": 17.9}], "agreement": {"margin": 2.0, "all methods": {"on_each_member's_sign": {"agree": 4, "disagree": 0}, "on_each_pair's_order": {"agree": 6, "disagree": 0}}, "r²SCAN against r²SCAN+rVV10": {"on_each_member's_sign": {"agree": 4, "disagree": 0}, "on_each_pair's_order": {"agree": 6, "disagree": 0}, "mean_difference": -3.95, "mean_absolute_difference_as_percent_of_the_mean_size": 6.0, "mean_absolute_difference_in_changes_between_members_as_percent_of_their_mean_size": 2.0}, "PBEsol against r²SCAN+rVV10": {"on_each_member's_sign": {"agree": 4, "disagree": 0}, "on_each_pair's_order": {"agree": 6, "disagree": 0}, "mean_difference": -0.75, "mean_absolute_difference_as_percent_of_the_mean_size": 1.4, "mean_absolute_difference_in_changes_between_members_as_percent_of_their_mean_size": 3.4}, "LDA against r²SCAN+rVV10": {"on_each_member's_sign": {"agree": 4, "disagree": 0}, "on_each_pair's_order": {"agree": 6, "disagree": 0}, "mean_difference": 2.48, "mean_absolute_difference_as_percent_of_the_mean_size": 3.8, "mean_absolute_difference_in_changes_between_members_as_percent_of_their_mean_size": 2.7}, "HSE06 against r²SCAN+rVV10": {"on_each_member's_sign": {"agree": 4, "disagree": 0}, "on_each_pair's_order": {"agree": 6, "disagree": 0}, "mean_difference": -4.42, "mean_absolute_difference_as_percent_of_the_mean_size": 6.7, "mean_absolute_difference_in_changes_between_members_as_percent_of_their_mean_size": 3.6}}}, {"quantity": "the polarisation that reverses by the layered hexagonal structure, in μC/cm²", "methods_and_checks": ["DFT, from structures that the learned potential PET-MAD proposed. Each semilocal functional has its own relaxations, and any other method is a single point on those of r²SCAN+rVV10. A film is a bulk cell, strained from its own composition's stress-free wurtzite phase. The nearest checks against measurements follow, for r²SCAN+rVV10. The polarisation, against the remanent one of AlScN, AlBN, AlYN, AlGdN, GaScN and ZnMgO films: 7% off on 15 values (mark 10%); the changes are 37% off; 6 of 6 go the right way. This met our marks."], "members": [{"member": "n = 0 (Al48N48)", "r²SCAN+rVV10": 139.8, "r²SCAN": 139.5, "PBEsol": 138.8, "LDA": 141.1}, {"member": "n = 4 (Al44Gd4N48)", "r²SCAN+rVV10": 132.3, "r²SCAN": 132.0, "PBEsol": 131.3, "LDA": 133.5}, {"member": "n = 8 (Al40Gd8N48)", "r²SCAN+rVV10": 126.4, "r²SCAN": 126.0, "PBEsol": 125.4, "LDA": 127.5}, {"member": "n = 16 (Al32Gd16N48)", "r²SCAN+rVV10": 113.8, "r²SCAN": 113.4, "PBEsol": 112.7, "LDA": 114.6}], "agreement": {"margin": 0.3, "all methods": {"on_each_member's_sign": {"agree": 4, "disagree": 0}, "on_each_pair's_order": {"agree": 6, "disagree": 0}}, "r²SCAN against r²SCAN+rVV10": {"on_each_member's_sign": {"agree": 4, "disagree": 0}, "on_each_pair's_order": {"agree": 6, "disagree": 0}, "mean_difference": -0.35, "mean_absolute_difference_as_percent_of_the_mean_size": 0.3, "mean_absolute_difference_in_changes_between_members_as_percent_of_their_mean_size": 0.5}, "PBEsol against r²SCAN+rVV10": {"on_each_member's_sign": {"agree": 4, "disagree": 0}, "on_each_pair's_order": {"agree": 6, "disagree": 0}, "mean_difference": -1.02, "mean_absolute_difference_as_percent_of_the_mean_size": 0.8, "mean_absolute_difference_in_changes_between_members_as_percent_of_their_mean_size": 0.4}, "LDA against r²SCAN+rVV10": {"on_each_member's_sign": {"agree": 4, "disagree": 0}, "on_each_pair's_order": {"agree": 6, "disagree": 0}, "mean_difference": 1.1, "mean_absolute_difference_as_percent_of_the_mean_size": 0.9, "mean_absolute_difference_in_changes_between_members_as_percent_of_their_mean_size": 1.9}}}]}